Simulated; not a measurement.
{"material": "amorphous Sb₃₇Se₆₃", "family": "infrared chalcogenide glasses", "design": {"base": "Sb", "second": "Se", "second_percent": 63, "third": null, "third_percent": 0, "fourth": null, "fourth_percent": 0}, "nominal_atomic_percent": {"Sb": 37.0, "Se": 63.0}, "method": "One cell of this glass. A learned potential (a NEP) made a melt of about 100 atoms at 1400 K. The DFT code then cooled it on r²SCAN+rVV10's own forces, from 1200 to 300 K at 14 K/ps under 0.3 GPa, at Γ, with large-core PAW datasets, a cutoff of 300 eV, a smearing of 0.15 eV, steps of 10 fs and a loose convergence of the electrons. It then relaxed the atoms and the volume at 0 K, with its usual datasets. One cell's values scatter about the glass's. The load was chosen to bring six trial glasses near their measured densities when a learned potential cooled them. So fast a quench leaves more disorder than a real glass has, and the composition may really crystallise or unmix. The DFT code calculated the cells in r²SCAN+rVV10 at Γ, without spin. A cell counts as relaxed if no force is over 0.15 eV/Å. A learned potential proposes how the ions follow a strain or a field, and directions in which it slides are pinned. That can leave one cell's modulus a fifth too high. The moduli are Voigt's averages, an upper bound. Neighbours are counted within 0.4 Å of the sum of their covalent radii but not across four-membered rings, and their means are over the atoms. The mean bond length averages each kind of bond's median. The formation energy is from the elements' crystals, in the same build and at the same cutoff but on their own k-meshes, with no correction. The electrons' responses are plain r²SCAN's. ε∞ and the Born charges are by perturbation theory, on a shifted 2×2×2 mesh. The spectrum is the DFT code's, of independent electrons on a 2×2×2 mesh, with the empty bands raised by HSE06's shift. Tauc's line is fitted where α is 100,000 to 400,000 per cm. The index is at 1550 nm, from that spectrum alone. The index leaves out the defects' absorption, below the Tauc gap or under 0.25 eV in r²SCAN. From that cut up to the foot of the range of Tauc's fit, or to 0.2 eV above the cut if that is higher, ε₂ is capped by a curve of Tauc's form, (1 − cut/E)², which is scaled to meet the spectrum there, so that ε₂ falls to zero with no step. That shape is a choice. The cut, and the share of ε₂ that the cap keeps, are the whole glass's. A nearly gapless cell's index can be a fifth from the others'.", "check_against_measurements": "None of these values has been checked against measurements.", "atoms_in_the_cell": {"Sb": 36, "Se": 62}, "density_g_per_cm3": 5.183, "youngs_modulus_gpa": null, "mean_coordination": 2.469, "mean_bond_length_angstrom": 2.619, "formation_energy_ev_per_atom": -0.166, "static_dielectric_constant": 27.545, "refractive_index": 3.228, "tauc_gap_ev": 1.413, "bulk_modulus_gpa": null, "shear_modulus_gpa": null, "electronic_dielectric_constant": 10.381, "hse06_gap_between_levels_at_gamma_ev": 1.572, "failures": [], "structure_relaxed_by_dft": {"cubic_cell_side_angstrom": 14.379, "positions_angstrom": {"Sb": [[12.838, 8.291, 1.536], [13.727, 12.92, 9.177], [9.175, 12.06, 3.007], [5.84, 8.102, 4.516], [2.533, 11.321, 12.36], [6.512, 11.918, 13.686], [13.881, 2.897, 1.599], [8.826, 5.097, 9.599], [1.58, 12.084, 5.146], [9.369, 8.74, 14.327], [3.205, 0.248, 10.733], [4.346, 11.199, 7.54], [7.846, 4.825, 0.378], [9.05, 10.867, 10.942], [4.378, 5.791, 1.501], [1.84, 4.617, 13.1], [14.028, 2.102, 10.567], [12.783, 13.941, 2.725], [3.929, 7.441, 7.941], [2.039, 1.609, 6.014], [11.894, 5.453, 3.763], [12.564, 10.716, 12.803], [12.26, 8.823, 8.124], [9.93, 0.165, 11.57], [2.317, 5.266, 4.819], [5.119, 6.261, 11.992], [9.387, 8.746, 5.813], [3.177, 13.018, 1.689], [14.265, 4.322, 7.212], [4.832, 2.075, 2.441], [9.034, 1.663, 3.648], [11.091, 3.52, 13.088], [6.004, 2.923, 10.523], [10.526, 2.264, 6.911], [6.301, 13.81, 5.847], [9.396, 13.767, 8.133]], "Se": [[11.142, 10.299, 1.357], [10.767, 8.957, 11.865], [0.221, 6.163, 9.845], [12.984, 1.737, 13.832], [4.224, 10.716, 14.316], [7.375, 10.821, 1.575], [3.102, 6.891, 13.789], [14.122, 8.873, 13.753], [14.085, 5.693, 12.172], [2.417, 13.059, 7.423], [0.072, 2.97, 4.895], [12.327, 6.482, 9.246], [3.55, 9.103, 3.589], [9.655, 12.363, 13.024], [4.055, 1.166, 13.059], [4.445, 12.346, 10.885], [4.514, 2.063, 5.025], [2.515, 3.802, 7.442], [13.998, 10.559, 10.615], [1.208, 11.314, 1.514], [8.427, 2.522, 9.598], [0.62, 6.687, 6.249], [6.198, 5.206, 9.206], [6.062, 8.729, 7.134], [7.019, 9.838, 12.287], [8.914, 5.667, 12.076], [10.337, 13.885, 1.567], [11.908, 8.339, 5.524], [7.046, 7.229, 0.758], [7.79, 13.664, 10.257], [9.497, 6.464, 3.254], [13.507, 12.33, 5.983], [11.024, 6.729, 0.499], [11.386, 4.666, 6.185], [9.073, 1.804, 13.37], [11.396, 3.332, 2.333], [7.221, 14.029, 3.389], [12.546, 11.635, 3.922], [1.541, 14.238, 3.596], [13.7, 1.247, 8.159], [2.299, 7.247, 2.831], [9.67, 8.565, 8.399], [8.104, 12.05, 6.731], [2.45, 9.459, 7.242], [4.787, 1.281, 8.94], [8.433, 6.343, 5.396], [14.353, 5.326, 0.88], [5.559, 4.106, 13.804], [2.312, 9.137, 10.949], [4.878, 5.821, 5.24], [13.672, 14.058, 11.477], [11.174, 12.087, 9.024], [4.544, 8.614, 10.334], [4.927, 11.737, 4.975], [10.926, 0.414, 5.119], [11.61, 3.044, 10.57], [8.087, 2.439, 5.989], [6.816, 3.712, 2.8], [3.294, 4.855, 10.78], [2.845, 3.7, 1.977], [14.032, 12.816, 0.6], [2.142, 0.118, 14.119]]}}, "notes_on_the_results": {"why_null": "Values of youngs_modulus_gpa, bulk_modulus_gpa and shear_modulus_gpa that aren't known to be sound are left out."}, "run_times": ["melt and quench on a learned NEP in LAMMPS, and an anneal on PET-MAD-S 1.6, of which only 4 hot melts are used here, 6 runs (98 to 102 atoms): 1,188 to 1,775 s each on 4 vCPUs (AMD EPYC).", "r²SCAN+rVV10 dynamics in the DFT code, for one of a quench's four stages, 16 runs (98 to 102 atoms): 153 to 202 s each on one H100.", "r²SCAN+rVV10 relaxation, 4 runs (98 to 102 atoms): 79 to 129 s each on 8 vCPUs (AMD EPYC, Intel Xeon).", "r²SCAN optical spectrum and HSE06 levels in the DFT code, 4 runs (98 to 102 atoms): 116 to 170 s each on 16 vCPUs (AMD EPYC).", "r²SCAN+rVV10 elastic constants in the DFT code, with the ions' moves proposed by the learned potential PET-MAD-S 1.6, 4 runs (98 to 102 atoms): 195 to 270 s each on 16 vCPUs (AMD EPYC, Intel Xeon).", "r²SCAN response to a field in the DFT code, 4 runs (98 to 102 atoms): 21 to 28 s each on one H100.", "r²SCAN+rVV10 force constants in the DFT code, along moves proposed by the learned potential PET-MAD-S 1.6, 4 runs (98 to 102 atoms): 179 to 250 s each on 16 vCPUs (AMD EPYC, Intel Xeon)."]}